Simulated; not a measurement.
{"formula": "TiFeIr6", "space_group": "P4/mmm", "property": "magnetic ground state among collinear orders", "method": {"name": "r²SCAN", "program": "dft", "known_error": "On metals of V to Ni other than oxides and halides in our tests, it told rightly whether a magnet has a net moment or is an antiferromagnet in 82 of 96, made strong magnets' net moments 14% too large on average, and gave moments to 13 of 22 that have no magnetic order. Its competing phases and elements may have used any of our builds. Put on one zero, their energies agreed within 0.13 meV per atom in nine of ten, but about one magnetic run in fifty ended in another state."}, "notes": ["The moments are spins alone, and a site's is that within a sphere whose radius is about 0.4 of its atom's shortest bond.", "A label such as Ir1 counts that element's sites, in the structure's order.", "The values with spin–orbit coupling rest on a further run, with no atom moved and the spins started along c. All the others leave it out.", "r²SCAN puts the magnetic metals Cr, Fe and Co too low in energy beside many of their compounds, so one that has been made can seem unstable, most of all where that element is among its competing phases.", "Plain r²SCAN's moments in the antiferromagnetic metals that we tested were about right where the measured ones are large, but 1 to 2 μB too high where those are about 2 μB or less. Plain r²SCAN also gives moments, small or large, to many metals that have no magnetic order."], "caution": "Some of these results are doubtful; see the notes after them.", "structure": {"cell": {"a": 5.422, "c": 3.825}, "sites": [["Ti", "1a", 0, 0, 0], ["Fe", "1c", 0.5, 0.5, 0], ["Ir", "2f", 0, 0.5, 0], ["Ir", "4k", 0.254, 0.254, 0.5]], "relaxed_in": "r²SCAN", "starting_structure": "a calculated one from the Alexandria database"}, "values": {"magnetic_order": "antiferromagnetic", "kind_of_order_is_decided_in_this_method": true, "net_moment_μB_per_formula_unit": 0.0, "site_moments_μB": {"Fe": [3.27, -3.27], "Ir1": [0.1, -0.1, 0.0], "Ir2": [0.1, -0.1]}, "with_spin_orbit": {"sizes_of_spin_moments_μB": {"Fe": 3.25}}, "without_it_on_the_same_k_points": {"sizes_of_spin_moments_μB": {"Fe": 3.27}}, "list_of_orders": [{"order": "parallel spins", "energy_meV_per_magnetic_atom": 0}, {"order": "the ground state's order (spins opposed in none of the Fe–Fe pairs at 3.83 Å and half at 5.42 Å)", "energy_meV_per_magnetic_atom": 4.2}, {"order": "spins opposed in none of the Fe–Fe pairs at 3.83 Å and 3/4 at 5.42 Å", "energy_meV_per_magnetic_atom": 12.7}, {"order": "spins opposed in all of the Fe–Fe pairs at 3.83 Å and all at 5.42 Å", "energy_meV_per_magnetic_atom": 19.2}]}, "ground_state": {"method": "r²SCAN", "program": "dft", "energy_above_hull_meV_per_atom": 19}, "notes_on_the_results": {"notes": ["By their coarse meshes of k-points, the list's energies can be several meV off.", "Spins are parallel out to 3.83 Å, and opposed in half of the Fe–Fe pairs at 5.42 Å and in half at 6.64 Å. The spins form alternating (100) layers, 5.4 Å apart.", "This is the lowest state found from eight collinear starts. The list's distances and energies, per Fe, are from rougher runs with fewer k-points, on the structure relaxed from parallel spins. With the two compared states relaxed and with the full k-points, this state lies 5.3 meV per Fe below parallel spins. The list leaves out further states, from +24 up."]}}